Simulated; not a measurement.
{"formula": "Bi6WO12", "space_group": "R-3", "property": "lattice thermal conductivity", "of": {"temperature_K": 600}, "method": {"name": "the phonons' Boltzmann equation with three-phonon, four-phonon and isotope scattering, and wave-like tunnelling between branches, on forces from r²SCAN+rVV10", "program": "The DFT code, phono3py 4.13 and FourPhonon 1.3, with our own scripts for the force constants", "known_error": "In our tests near 300 K, some in PBEsol, crystals that were too anharmonic for this method or had imaginary modes came out at 0.3 to 4 times the measured value."}, "notes": ["The crystal is taken as perfectly ordered, and any mixing of its elements on one kind of site, as in a solid solution, would usually lower the conductivity, and greatly if their masses differ widely.", "Wavevectors q are in the reciprocal axes of the conventional cell. After ≡ comes the shortest equivalent one.", "The vibrations are calculated without spin–orbit coupling, which can shift them with such heavy atoms.", "The remaining notes are on the crystal's structure and ground state.", "Without spin–orbit coupling, a wide gap in r²SCAN+rVV10 of an oxide of Bi is typically within about 10% of the measured edge of absorption.", "With spin–orbit coupling a gap in r²SCAN+rVV10 is usually too narrow, so it needn't be nearer the real one than the gap without."], "caution": "Some of these results are doubtful; see the notes after them.", "values": {"conductivity_W_per_m_K": null}, "structure": {"cell": {"a": 10.357, "c": 9.315}, "sites": [["Bi", "18f", 0.0474, 0.2407, 0.6582], ["W", "3a", 0, 0, 0], ["O", "18f", 0.0423, 0.1704, 0.8835], ["O", "18f", 0.0398, 0.2012, 0.3869]], "relaxed_in": "r²SCAN+rVV10", "starting_structure": "a calculated one from the Alexandria database"}, "ground_state": {"method": "r²SCAN+rVV10", "program": "dft", "energy_above_hull_meV_per_atom": 16, "magnetic_order": "none"}, "notes_on_the_results": {"notes": ["The conductivity isn't settled, since at 600 K the calculated widths of its phonons are on average 10.8% of their frequencies, and we trust this perturbation theory only up to 8%. The fitted force constants give no imaginary phonon.", "The solution itself came to 1.36 W/(m K), as a mean over directions. That and the figures below may be far off, and count as no values. In our tests, crystals that were too anharmonic mostly came out at 0.4 to 0.9 times their measured conductivities, but CuI at 4 times. The force constants were fitted to the forces in 74 randomly displaced supercells, with Born charges found by perturbation theory with r²SCAN.", "By direction, the solution came to 1.20 W/(m K) in the plane of a and b, and 1.69 along c.", "The heat capacity is 2.60 MJ/(m³ K). In displacements as large as classical thermal motion's, the cubic forces are 24% of the harmonic ones. The strongest bonds set that figure, which says little of a loosely held atom. Over all the modes, most of which carry little heat, the phonons' widths are on average 10.8% of their frequencies. Four-phonon collisions make 20% of the scattering of those that carry the heat.", "Half of the heat is carried by phonons below 37 cm⁻¹, and nine tenths below 235, in a spectrum that reaches 816 and whose widest gap runs from 688 to 810. Half is carried by free paths of over 7.1 nm, in modes that hold 0.82% of the heat capacity. Half is carried by phonons that are faster than 2.1 km/s, and half by those that live longer than 3.2 ps. These medians follow whichever modes still carry the heat, so more scattering can raise them.", "By frequency, in steps of 50 cm⁻¹ from zero, the shares of the heat are 68, 13, 5, 3, 2, 3 and 2%, with 5% above 350. By branch, counted from the lowest at each wavevector, the first 6 carry 31, 25, 15, 2, 1 and 1%, and the other 51 together 25%.", "These are the 8 modes with the largest shares of the heat on this mesh of 375 wavevectors, each with its number of equivalent wavevectors, its frequency, speed and lifetime, and their joint share: branch 1 at q = (1/5, 0, 0), ×6, 10 cm⁻¹, 2.3 km/s, 21 ps, 6.9%; branch 2 at q = (1/5, 0, 0), ×6, 15 cm⁻¹, 2.5 km/s, 16 ps, 5.8%; branch 3 at q = (1/5, 0, 0), ×6, 26 cm⁻¹, 3.3 km/s, 6.8 ps, 4.4%; branch 1 at q = (0, 1/5, 1/5), ×6, 21 cm⁻¹, 2.5 km/s, 9.4 ps, 3.1%; branch 3 at q = (0, 1/5, 1/5), ×6, 37 cm⁻¹, 3.9 km/s, 3.2 ps, 2.4%; branch 2 at q = (1/5, 1/5, 0), ×6, 27 cm⁻¹, 2.2 km/s, 9.8 ps, 2.2%; branch 2 at q = (1/5, 0, 1/5), ×6, 24 cm⁻¹, 2.2 km/s, 8.1 ps, 2.1%; branch 3 at q = (1/5, 0, 1/5), ×6, 39 cm⁻¹, 3.5 km/s, 3.2 ps, 2.0%. The modes nearest Γ also stand for the longer waves that the mesh misses, so their shares, and those of the lowest frequencies, depend on the mesh. The four-phonon rates are sampled at random, so the lifetime and share of a mode that is scattered mostly that way can be far off.", "It would be 13% higher without four-phonon scattering, the same with one isotope of each element, and the same by relaxation times. Tunnelling between modes gives 49% of it, or 0.67 W/(m K), which is left out of the shares of the heat above. Our own correction for the longest sound waves, which phono3py's mesh samples poorly, gives 7% of the conductivity. In grains of 100 nm, whose walls scatter every phonon, it is 1.28 W/(m K), or 94% as much. Of the heat in those grains, tunnelling aside, half is carried below 39 cm⁻¹ and nine tenths below 260, and the lowest three branches carry 68%. With the bulk crystal's tunnelling, the conductivity within such a grain is 1.11 W/(m K) along a, 1.11 along b and 1.62 along c. Tunnelling isn't calculated again for the mean values without four-phonon scattering, with one isotope of each element and in grains, but is held at 0.67 W/(m K).", "By the fitted force constants, the lowest optical mode at Γ is 70 cm⁻¹, with 79% of its kinetic energy on Bi and 16% on W; and the lowest mode of the waves that double the cell, at q = (0, 1/2, 1) ≡ (1/2, 1/2, 0), is 37 cm⁻¹, with 74% of its kinetic energy on Bi, 13% on W and 12% on O. Under 40 cm⁻¹ the fit can be off by tens of cm⁻¹, and can hide a weak instability.", "At 600 K its phonons are strongly damped. Heat then also shifts their frequencies, which is left out, and can change the value by a third or more.", "A separate calculation of its harmonic spectrum, by frozen waves, found no imaginary mode at its own wavevectors."]}, "run_times": {"this_property": ["Drawing of randomly displaced supercells: 2 s on 4 vCPUs (AMD EPYC).", "r²SCAN+rVV10 single point, 78 runs: from 7 s (57 atoms, 4 k-points) to 41 s (95 atoms, 2×2×2 k-mesh) on 16 vCPUs (AMD EPYC), summing to 22 min.", "r²SCAN DFPT permittivity and Born charges with their ground state (19 atoms, 4×4×4 k-mesh, further k-points of its own for the field's response): 32 s on 16 vCPUs (AMD EPYC).", "phono3py and FourPhonon, phonon Boltzmann transport with three-phonon scattering and randomly sampled four-phonon processes, after a fit of force constants to given forces (19 atoms, 375 three-phonon q-points): 3.3 min on 16 vCPUs (Intel Xeon).", "Together these used 6.8 vCPU-hours."]}}